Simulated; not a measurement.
{"formula": "Co5Zn2GaB2", "space_group": "P4/mbm", "property": "orbital make-up of the electronic states", "method": {"name": "r²SCAN, with Löwdin's projections of the states", "program": "our DFT code", "known_error": "In our tests on 61 crystals, our DFT code and VASP agreed within 0.05 eV on a centre and 1 point on a share nine times in ten, but another choice of orbitals often changes a share by 10 to 60% of itself, and typically moves a centre by 0.1 eV, or by 0.3 for an early metal's d and 0.7 for a metal's p."}, "notes": ["Our DFT code projects the states on free atoms' orbitals, made orthogonal by Löwdin's method, and our own script averages over energy, so counts and shares are approximate.", "A shell's centre is the mean energy of the middle 80% of its filled states, over all its element's atoms, and its marks are the means around their 10% and 90% points. Its count includes its share of the bonds, so a formally empty shell has one too.", "In our tests against measurement (in arXiv:1505.05245 and arXiv:2007.11150), r²SCAN put the d states of Zn and Cd 1.6 to 3.2 eV too high.", "Energies are from the Fermi level, and states are counted down to −12 eV, or −17 for Zn 3d, Ga 4s, Ga 4p and B 2p. A shell may have gaps between its marks, so its centre is a mean and needn't be a level. Weight in a distant band can pull a mark far out, and the centre too.", "Densities of states are of both spins, and are converged to about 5%, except beside narrow peaks and in dips. Those at the Fermi level are averaged over about 0.1 eV, so beside a steep edge they take in its tail.", "The rest of the states lies in shells that aren't named, such as most elements' outer s, or in no orbital, as between the atoms. Most metals' empty p shells aren't projected on, so their neighbours' counts and shares take in part of that weight.", "The remaining notes are on the crystal's structure and ground state.", "r²SCAN puts the magnetic metals Cr, Fe and Co too low in energy beside many of their compounds, so one that has been made can seem unstable, most of all where that element is among its competing phases."], "values": {"filled_shells": {"Co 3d": {"electrons_per_atom": 8.0, "centre_eV": -1.77, "lower_mark_eV": -4.4, "upper_mark_eV": -0.5}, "Zn 3d": {"electrons_per_atom": 10.0, "centre_eV": -7.22, "lower_mark_eV": -7.7, "upper_mark_eV": -6.4}, "Ga 4s": {"electrons_per_atom": 1.2, "centre_eV": -7.55, "lower_mark_eV": -10.2, "upper_mark_eV": -4.2}, "Ga 4p": {"electrons_per_atom": 2.6, "centre_eV": -4.12, "lower_mark_eV": -8.4, "upper_mark_eV": -1.5}, "B 2p": {"electrons_per_atom": 2.8, "centre_eV": -4.71, "lower_mark_eV": -7.9, "upper_mark_eV": -2.0}}, "states_at_the_fermi_level_per_eV_per_atom": 0.39, "mean_states_per_eV_per_atom_in_ranges_from_the_fermi_level": {"−1.5 to 0 eV": 1.4, "−0.3 to 0 eV": 0.45, "0 to 0.3 eV": 0.31, "0 to 1.5 eV": 0.41}, "shares_at_the_fermi_level_percent": {"Co 3d": 78, "B 2p": 7, "Ga 4p": 4, "Zn 3d": 1, "the rest": 10}, "states_at_the_fermi_level_per_eV_per_atom_of_its_element": {"Co 3d": 0.6, "Zn 3d": 0.014, "Ga 4s": 0.01, "Ga 4p": 0.16, "B 2p": 0.14}}, "structure": {"cell": {"a": 8.657, "c": 2.696}, "sites": [["Co", "2c", 0, 0.5, 0.5], ["Co", "8j", 0.0693, 0.2189, 0.5], ["Zn", "4g", 0.177, 0.677, 0], ["Ga", "2a", 0, 0, 0], ["B", "4g", 0.3759, 0.8759, 0]], "relaxed_in": "r²SCAN", "starting_structure": "a calculated one from the Alexandria database"}, "ground_state": {"method": "r²SCAN", "program": "our DFT code", "energy_above_hull_meV_per_atom": 68, "magnetic_order": "none"}, "notes_on_the_results": {"notes": ["Within 1.5 eV of the Fermi level the density of states, per eV and atom and averaged over about 0.1 eV, is highest (2.05) at −0.80 eV. It stays above half of that from −1.48 to −0.38 eV. Within 1.5 eV of the Fermi level it is lowest (0.25) at +0.35 eV."]}, "run_times": {"this_property": ["Our DFT code, r²SCAN single point with density of states (20 atoms, 208 k-points, 1,536-point k-mesh for the density of states): 45 s on 16 vCPUs (AMD EPYC)."]}}